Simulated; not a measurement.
{"material": "amorphous Al₀.₆Zr₀.₄O₁.₄₆N₀.₁₆ on InAs", "family": "amorphous insulators on silicon, germanium and other cubic channels", "design": {"channel": "InAs", "host": "Al", "guest": "Zr", "share": 0.4, "nitrogen": 0.1}, "what": "one cell of amorphous Al₀.₆Zr₀.₄O₁.₄₆N₀.₁₆", "formula": "Al27Zr18N7O66", "method": "Quenched from the melt with the learned potential PET-MAD, which also gave the vibrations, and relaxed with its cell in r²SCAN (our DFT code). The gap with vibrations is from one snapshot, so its difference from the gap at rest is noisy. A gap is at Γ. It passes over one filled level for every 20 anions, and up to as many empty ones that are spread over fewer than ten atoms. The optical permittivity is from r²SCAN in VASP.", "check_against_measurements": {"summary": "This method failed its check, against internal photoemission from one group on 12 channels and photoemission from seven groups on silicon. Between channels, a change in the insulator's conduction edge over the channel's valence edge was 0.68 eV off (root mean square), where 0.5 was allowed and predicting no change gives 0.70. A change of insulator was 0.69 eV off for electrons, against 0.64, and 0.87 for holes, against 0.92. Without silica, both were about twice as far off as predicting no change. Against internal photoemission, the conduction edges of insulators other than silica lay 0.5 eV too low on silicon, on average, and 0.5 eV too high on germanium. Barriers for holes were 0.7 eV too high on average, and Al₂O₃'s and HfO₂'s on silicon 0.9 to 2.3 eV too high. Nine of the alloy channels weren't compared, SiGe among them. The channel's gap, which the barrier for electrons subtracts, is unchecked, as are the density, the permittivity and the bonds.", "properties": {}}, "caveats": ["By our own rule, a cell is partly crystallised if its cations' strongest Bragg peak is over half a perfect crystal's. Glassy ones have 0.15 to 0.4 of it, and some lie between.", "The hybrid's gaps of these glasses can miss those of real films by about 2 eV either way. Silica's is 9.9 eV against a measured 8.9 (Afanas'ev and Stesmans, 2000)."], "quench_ps": 13.8, "partly_crystallised": false, "density_g_cm3": 3.992, "optical_permittivity_zz": 3.68, "gap_ev": {"r2scan": 3.695, "hse06": 4.642, "dielectric_dependent_pbe0": 5.589, "dielectric_dependent_pbe0_with_vibrations": 5.513}, "cations": {"Al": {"anions_around": 4.333, "median_bond_angstrom": 1.803}, "Zr": {"anions_around": 6.333, "median_bond_angstrom": 2.15}}, "largest_force_left_ev_angstrom": 0.075, "structure_from_learned_potential": {"lattice_angstrom": [[11.386, 0.0, 0.0], [0.0, 11.386, 0.0], [0.0, 0.0, 11.386]], "sites_fractional": [["O", 0.8574, 0.2981, 0.135], ["Al", 0.7951, 0.4643, 0.4385], ["O", 0.2476, 0.2667, 0.9174], ["O", 0.4558, 0.7417, 0.2596], ["Al", 0.9473, 0.9606, 0.3758], ["O", 0.1014, 0.4297, 0.72], ["Al", 0.9283, 0.9742, 0.8893], ["O", 0.8219, 0.318, 0.4915], ["O", 0.418, 0.7611, 0.5918], ["Al", 0.2357, 0.7003, 0.0692], ["O", 0.7054, 0.6576, 0.2451], ["O", 0.4747, 0.5329, 0.5486], ["N", 0.4039, 0.3141, 0.3597], ["O", 0.5878, 0.9522, 0.5712], ["O", 0.2245, 0.463, 0.5086], ["O", 0.2608, 0.9787, 0.6011], ["O", 0.167, 0.12, 0.7708], ["O", 0.9029, 0.1097, 0.3076], ["Al", 0.5676, 0.0901, 0.6541], ["Al", 0.4356, 0.053, 0.0353], ["O", 0.9909, 0.3793, 0.919], ["O", 0.7988, 0.9312, 0.4598], ["O", 0.8828, 0.2769, 0.7114], ["O", 0.8734, 0.733, 0.0647], ["O", 0.8423, 0.5061, 0.8047], ["Al", 0.7378, 0.2735, 0.6385], ["Zr", 0.196, 0.4959, 0.3297], ["O", 0.0649, 0.2408, 0.0748], ["Al", 0.3315, 0.6066, 0.5655], ["Al", 0.5381, 0.8554, 0.2014], ["O", 0.2792, 0.8446, 0.3935], ["Zr", 0.0273, 0.8514, 0.1484], ["O", 0.2209, 0.1066, 0.1467], ["Al", 0.7264, 0.6942, 0.0921], ["Zr", 0.5745, 0.2836, 0.3999], ["O", 0.536, 0.5268, 0.8237], ["O", 0.8117, 0.8137, 0.6548], ["Al", 0.2966, 0.0992, 0.6814], ["O", 0.9804, 0.8236, 0.4822], ["Zr", 0.1304, 0.6126, 0.7338], ["O", 0.4391, 0.9679, 0.1636], ["O", 0.8911, 0.8483, 0.2674], ["O", 0.7567, 0.0454, 0.1008], ["Zr", 0.6851, 0.4369, 0.8821], ["O", 0.5774, 0.0488, 0.9562], ["Zr", 0.8336, 0.6516, 0.676], ["O", 0.6585, 0.1216, 0.3653], ["Al", 0.6446, 0.1747, 0.8841], ["N", 0.5118, 0.5078, 0.207], ["Al", 0.4026, 0.2855, 0.933], ["Al", 0.3027, 0.7315, 0.2883], ["O", 0.6052, 0.2141, 0.5631], ["O", 0.3141, 0.565, 0.7214], ["O", 0.2912, 0.2353, 0.5885], ["N", 0.9637, 0.0617, 0.5307], ["Zr", 0.7551, 0.1626, 0.2166], ["Al", 0.311, 0.202, 0.4343], ["O", 0.993, 0.6015, 0.6075], ["O", 0.0816, 0.9568, 0.2887], ["O", 0.4322, 0.2069, 0.0623], ["O", 0.028, 0.4924, 0.111], ["O", 0.6911, 0.1403, 0.7404], ["Al", 0.955, 0.399, 0.7701], ["Zr", 0.4305, 0.3513, 0.1829], ["O", 0.8102, 0.6088, 0.4912], ["N", 0.6173, 0.2923, 0.2155], ["O", 0.0678, 0.2637, 0.578], ["Zr", 0.6836, 0.4618, 0.1925], ["O", 0.9823, 0.6816, 0.8171], ["O", 0.3737, 0.4272, 0.9978], ["Al", 0.908, 0.9163, 0.5945], ["Al", 0.6556, 0.983, 0.4288], ["Al", 0.6893, 0.9475, 0.0038], ["N", 0.1948, 0.711, 0.5889], ["O", 0.2266, 0.8254, 0.1742], ["O", 0.44, 0.1039, 0.7317], ["O", 0.3787, 0.0722, 0.3899], ["O", 0.6413, 0.6695, 0.674], ["O", 0.792, 0.9169, 0.9019], ["Al", 0.0636, 0.6928, 0.4978], ["Zr", 0.5156, 0.5983, 0.366], ["O", 0.9672, 0.9607, 0.7387], ["Al", 0.1479, 0.2317, 0.214], ["Zr", 0.0067, 0.1331, 0.6989], ["O", 0.085, 0.7182, 0.0465], ["O", 0.0801, 0.6159, 0.3647], ["O", 0.0361, 0.9576, 0.0057], ["Zr", 0.3698, 0.5726, 0.8906], ["O", 0.254, 0.606, 0.1945], ["N", 0.1798, 0.5604, 0.9198], ["O", 0.3132, 0.0243, 0.9474], ["O", 0.361, 0.715, 0.9816], ["O", 0.8446, 0.4679, 0.2927], ["O", 0.6311, 0.8195, 0.0746], ["O", 0.1717, 0.1723, 0.3619], ["Al", 0.1867, 0.3542, 0.6086], ["Al", 0.918, 0.2559, 0.9887], ["Al", 0.9498, 0.4024, 0.2051], ["Zr", 0.9808, 0.2124, 0.4366], ["O", 0.6434, 0.8924, 0.3064], ["O", 0.6766, 0.4151, 0.679], ["O", 0.761, 0.2729, 0.9324], ["O", 0.9604, 0.1327, 0.8927], ["N", 0.7266, 0.5408, 0.0257], ["O", 0.2369, 0.3628, 0.182], ["O", 0.3336, 0.6144, 0.398], ["Al", 0.2875, 0.8415, 0.5511], ["Al", 0.5699, 0.5301, 0.6684], ["O", 0.5464, 0.2963, 0.8767], ["O", 0.0509, 0.3429, 0.3047], ["Al", 0.5695, 0.7868, 0.5901], ["Zr", 0.1654, 0.1034, 0.9658], ["Zr", 0.167, 0.4055, 0.008], ["Zr", 0.9618, 0.6065, 0.978], ["Zr", 0.7769, 0.7577, 0.3775], ["Zr", 0.2665, 0.9922, 0.283], ["O", 0.6436, 0.4553, 0.4006], ["O", 0.6135, 0.7297, 0.4528]]}, "structure_after_r2scan": {"lattice_angstrom": [[11.305, -0.013, 0.047], [-0.013, 11.264, -0.069], [0.047, -0.069, 11.515]], "sites_fractional": [["O", 0.8547, 0.2967, 0.1344], ["Al", 0.7958, 0.464, 0.4378], ["O", 0.2487, 0.2663, 0.919], ["O", 0.4567, 0.7424, 0.262], ["Al", 0.947, 0.9606, 0.3747], ["O", 0.1036, 0.4299, 0.7221], ["Al", 0.9285, 0.971, 0.8838], ["O", 0.824, 0.3193, 0.4929], ["O", 0.4152, 0.7635, 0.5863], ["Al", 0.2367, 0.6989, 0.0739], ["O", 0.7066, 0.6569, 0.2457], ["O", 0.475, 0.5328, 0.5491], ["N", 0.3994, 0.3181, 0.3598], ["O", 0.5869, 0.9555, 0.5693], ["O", 0.2269, 0.4639, 0.5116], ["O", 0.2567, 0.9804, 0.6003], ["O", 0.1674, 0.1232, 0.77], ["O", 0.9021, 0.1099, 0.3087], ["Al", 0.5674, 0.0944, 0.6522], ["Al", 0.4356, 0.0506, 0.0338], ["O", 0.9915, 0.3771, 0.9196], ["O", 0.7976, 0.9306, 0.4588], ["O", 0.8833, 0.2795, 0.7106], ["O", 0.873, 0.7356, 0.0627], ["O", 0.8469, 0.5112, 0.8116], ["Al", 0.7389, 0.2782, 0.6375], ["Zr", 0.2003, 0.4912, 0.3327], ["O", 0.0637, 0.2374, 0.0739], ["Al", 0.3305, 0.6069, 0.5658], ["Al", 0.5387, 0.8563, 0.2013], ["O", 0.2739, 0.8454, 0.3933], ["Zr", 0.025, 0.8546, 0.1451], ["O", 0.2201, 0.1033, 0.1446], ["Al", 0.727, 0.6937, 0.0946], ["Zr", 0.5705, 0.285, 0.4013], ["O", 0.5358, 0.5262, 0.8238], ["O", 0.8135, 0.8126, 0.6527], ["Al", 0.2968, 0.101, 0.6802], ["O", 0.9777, 0.8184, 0.4782], ["Zr", 0.1306, 0.6164, 0.7349], ["O", 0.4403, 0.9694, 0.1626], ["O", 0.8911, 0.847, 0.2665], ["O", 0.7621, 0.0419, 0.0985], ["Zr", 0.6859, 0.4383, 0.8831], ["O", 0.5791, 0.0476, 0.9552], ["Zr", 0.8288, 0.6498, 0.6765], ["O", 0.6596, 0.124, 0.3684], ["Al", 0.6452, 0.1736, 0.8815], ["N", 0.5132, 0.5067, 0.2103], ["Al", 0.4034, 0.2868, 0.9353], ["Al", 0.3025, 0.7314, 0.2897], ["O", 0.6035, 0.221, 0.5642], ["O", 0.316, 0.5725, 0.7226], ["O", 0.2928, 0.2358, 0.5875], ["N", 0.9662, 0.0605, 0.5286], ["Zr", 0.7544, 0.1587, 0.2171], ["Al", 0.3103, 0.202, 0.4342], ["O", 0.9906, 0.5983, 0.6125], ["O", 0.0804, 0.9583, 0.2863], ["O", 0.4324, 0.2061, 0.0608], ["O", 0.0255, 0.4911, 0.1103], ["O", 0.6914, 0.1433, 0.7373], ["Al", 0.9567, 0.4003, 0.7738], ["Zr", 0.4308, 0.3499, 0.1841], ["O", 0.8112, 0.6088, 0.4916], ["N", 0.6146, 0.2894, 0.2171], ["O", 0.0691, 0.2639, 0.5759], ["Zr", 0.6855, 0.4597, 0.1931], ["O", 0.9871, 0.6886, 0.8215], ["O", 0.3745, 0.4294, 0.0005], ["Al", 0.9096, 0.9153, 0.5911], ["Al", 0.6541, 0.9832, 0.4275], ["Al", 0.6908, 0.9452, 0.0019], ["N", 0.1914, 0.7108, 0.5881], ["O", 0.2292, 0.8256, 0.1764], ["O", 0.4397, 0.1055, 0.7314], ["O", 0.3811, 0.0721, 0.3893], ["O", 0.6361, 0.6742, 0.6751], ["O", 0.7905, 0.9143, 0.8965], ["Al", 0.0593, 0.6861, 0.4997], ["Zr", 0.5167, 0.6002, 0.368], ["O", 0.9684, 0.9604, 0.7337], ["Al", 0.1465, 0.2282, 0.2125], ["Zr", 0.008, 0.1342, 0.6967], ["O", 0.0858, 0.7173, 0.0514], ["O", 0.0764, 0.6035, 0.37], ["O", 0.0364, 0.9551, 0.9989], ["Zr", 0.3688, 0.5741, 0.8921], ["O", 0.2529, 0.6043, 0.1981], ["N", 0.1795, 0.5591, 0.9215], ["O", 0.3135, 0.0202, 0.9465], ["O", 0.3631, 0.715, 0.9872], ["O", 0.845, 0.4663, 0.2938], ["O", 0.6312, 0.8187, 0.0753], ["O", 0.1729, 0.1709, 0.3598], ["Al", 0.1878, 0.3554, 0.6099], ["Al", 0.9162, 0.2538, 0.988], ["Al", 0.9497, 0.4007, 0.2049], ["Zr", 0.9808, 0.2135, 0.4364], ["O", 0.6442, 0.8945, 0.3041], ["O", 0.6829, 0.4241, 0.6789], ["O", 0.761, 0.2725, 0.9319], ["O", 0.959, 0.1312, 0.8898], ["N", 0.7263, 0.5389, 0.0278], ["O", 0.2359, 0.3604, 0.1828], ["O", 0.3338, 0.6145, 0.3986], ["Al", 0.2832, 0.8421, 0.5485], ["Al", 0.567, 0.5323, 0.6702], ["O", 0.5465, 0.2962, 0.8764], ["O", 0.0491, 0.3385, 0.3023], ["Al", 0.5673, 0.7896, 0.5892], ["Zr", 0.1652, 0.1015, 0.9637], ["Zr", 0.1668, 0.4052, 0.0105], ["Zr", 0.9626, 0.6062, 0.9765], ["Zr", 0.7806, 0.757, 0.3786], ["Zr", 0.2671, 0.9925, 0.2816], ["O", 0.6441, 0.4554, 0.4003], ["O", 0.6157, 0.7323, 0.454]]}, "run_times": ["r²SCAN and HSE06 on the channel's crystal in our DFT code (8 atoms): 52 s on 16 vCPUs (AMD EPYC).", "melt, quench and vibrations of the glass with PET-MAD, 6 runs (118 atoms): 1,166 to 4,016 s each on 4 vCPUs (AMD EPYC, Intel Xeon).", "r²SCAN relaxation of the glass in our DFT code, 6 runs (118 atoms): 136 to 766 s each on 16 vCPUs (AMD EPYC, Intel Xeon).", "levels of the glass in our DFT code, once with HSE06 and twice with dielectric-dependent PBE0, 6 runs (118 atoms): 195 to 764 s each on 16 vCPUs (AMD EPYC, Intel Xeon).", "melt and quench of the insulator on the channel with PET-MAD, 10 runs (270 atoms): 1,027 to 1,771 s each on 16 vCPUs (AMD EPYC).", "r²SCAN relaxation of the stack in our DFT code, 10 runs (270 atoms): 375 to 849 s each on 16 vCPUs (AMD EPYC, Intel Xeon)."]}